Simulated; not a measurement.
{"formula": "C7H11NO8Sr", "space_group": "P-1", "property": "effective masses", "method": {"name": "r²SCAN+rVV10 without spin–orbit coupling or phonons, as the bare bands' conductivity masses, averaged over each edge's carriers at 300 K", "program": "The DFT code and BoltzTraP2 26.3.1"}, "notes": ["A carrier's mass is the harmonic mean over directions.", "The distance to the next band is the least at one k-point, among the states within 0.1 eV of the edge.", "A density-of-states mass gives the effective density of states at 300 K, and can lie under the conductivity mass where a band isn't parabolic.", "Values are capped at 50 mₑ. A heavier mass is only rough, and the interpolation's noise can make it far too light.", "Coordinates of k are in the reciprocal axes of the conventional cell.", "The remaining notes are on the crystal's structure and ground state.", "The gap in r²SCAN+rVV10 is typically 20 to 30% too narrow, by our tests."], "caution": "Some of these results are doubtful; see the notes after them.", "structure": {"cell": {"a": 6.901, "b": 8.373, "c": 10.628, "alpha": 62.53, "beta": 73.43, "gamma": 71.05}, "sites": [["Sr", "2i", 0.2191, 0.4172, 0.0994], ["C", "2i", 0.2285, 0.088, 0.6883], ["C", "2i", 0.272, 0.6462, 0.5312], ["C", "2i", 0.3229, 0.5982, 0.7718], ["C", "2i", 0.376, 0.6735, 0.6117], ["C", "2i", 0.406, 0.1803, 0.6077], ["C", "2i", 0.4822, 0.7842, 0.3215], ["C", "2i", 0.4624, 0.2368, 0.4599], ["O", "2i", 0.0343, 0.2227, 0.042], ["O", "2i", 0.1344, 0.0562, 0.6207], ["O", "2i", 0.1504, 0.1391, 0.3336], ["O", "2i", 0.1724, 0.646, 0.2121], ["O", "2i", 0.1763, 0.5155, 0.8311], ["O", "2i", 0.1806, 0.0497, 0.8227], ["O", "2i", 0.43, 0.6154, 0.8414], ["O", "2i", 0.4855, 0.8084, 0.9957], ["N", "2i", 0.3249, 0.6996, 0.3893], ["H", "2i", 0.0381, 0.8796, 0.9023], ["H", "2i", 0.059, 0.0714, 0.3328], ["H", "2i", 0.0523, 0.7488, 0.1877], ["H", "2i", 0.1409, 0.1836, 0.9734], ["H", "2i", 0.1467, 0.1069, 0.4351], ["H", "2i", 0.1446, 0.5767, 0.5835], ["H", "2i", 0.2217, 0.6582, 0.2876], ["H", "2i", 0.3845, 0.7433, 0.072], ["H", "2i", 0.3979, 0.9042, 0.9256], ["H", "2i", 0.3817, 0.2122, 0.3994], ["H", "2i", 0.5205, 0.8237, 0.2062]], "relaxed_in": "r²SCAN+rVV10", "starting_structure": "a measured one from the Crystallography Open Database"}, "values": {"electron_mass_mₑ": 19, "electron_masses_by_direction_mₑ": {"at 16° from [110]": 9.9, "at 5° from [1−10]": 21, "at 3° from the normal to the ab plane": "over 50"}, "electron_density_of_states_mass_mₑ": 15, "effective_density_of_conduction_states_at_300_K_per_cm3": 1.4e+21, "conduction_bottom_at": "near k = (0.17, 0.07, 0.07)", "distance_to_the_next_conduction_band_eV": 0.0, "hole_mass_mₑ": 11, "hole_masses_by_direction_mₑ": {"at 18° from a": 5.5, "at 15° from [1−10]": 16, "at 12° from the normal to the ab plane": 27}, "hole_density_of_states_mass_mₑ": 13, "effective_density_of_valence_states_at_300_K_per_cm3": 1.1e+21, "valence_top_at": "zone-boundary point k = (0, 0.5, 0)", "distance_to_the_next_valence_band_eV": 0.01}, "ground_state": {"method": "r²SCAN+rVV10", "program": "dft", "energy_above_hull_meV_per_atom": 113, "magnetic_order": "none"}, "notes_on_the_results": {"notes": ["Electrons, whose edge lies at a point near k = (0.17, 0.07, 0.07): 9.87 mₑ at 16° from [110], 21.1 at 5° from [1−10] and 81 at 3° from the normal to the ab plane, with a harmonic mean of 18.6. Their density-of-states mass, with all bands and valleys, is 14.8 mₑ. At the edge's own wavevector, the next band lies 0.14 eV higher. Among the states within 0.1 eV of the edge, that vertical distance falls to zero.", "HSE06 puts the valence top at zone-boundary point k = (0.5, 0.5, 0.5), so the holes' masses may differ from these.", "The remaining notes are on the crystal's structure and ground state.", "Its volume ends 5% smaller than in the measured structure from which it began. The calculation leaves out thermal and zero-point expansion."], "on_the_method": {"known_error": "We have no test on bands as narrow as its electrons' and holes', whose masses depend strongly on the functional, and whose real carriers often hop as small polarons."}}, "run_times": {"this_property": ["r²SCAN+rVV10 single point with band energies, 6 runs (56 atoms, 24 k-points): from 11 s (bands at 2 k-points) to 59 s (bands at 320 k-points) on 16 vCPUs (AMD EPYC), summing to 3.5 min.", "BoltzTraP2, band interpolation and Boltzmann transport (56 atoms, 13 bands, 414 irreducible k-points): 13 s on 4 vCPUs (AMD EPYC).", "Together these used 57 vCPU-minutes."]}}